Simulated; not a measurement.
{"formula": "NiGeSbO6", "space_group": "P-31c", "property": "magnetic ground state among collinear orders", "method": {"name": "r²SCAN+U (U = 2.4 eV on Ni)", "program": "dft", "known_error": "On oxides and halides with a U in our tests, it told rightly whether a magnet has a net moment or is an antiferromagnet in 158 of 184, missed measured ordered moments by 0.3 μB on average, and gave an order to 10 of 11 that really have none. Its competing phases and elements may have used one too. Put on one zero, their energies agreed within 0.13 meV per atom in nine of ten, but about one magnetic run in fifty ended in another state."}, "notes": ["The moments are spins alone, and a site's is that within a sphere whose radius is about 0.4 of its atom's shortest bond.", "The values with spin–orbit coupling rest on a further run, with no atom moved and the spins started along c. All the others leave it out.", "In our tests on oxides, the gap in r²SCAN with a U missed measured ones by 0.5 eV on average, and was about as often too wide as too narrow."], "caution": "Some of these results are doubtful; see the notes after them.", "structure": {"cell": {"a": 5.058, "c": 8.579}, "sites": [["Ni", "2b", 0, 0, 0], ["Ge", "2c", "1/3", "2/3", 0.25], ["Sb", "2d", "2/3", "1/3", 0.25], ["O", "12i", 0.0138, 0.3562, 0.1301]], "relaxed_in": "r²SCAN+U (U = 2.4 eV on Ni)", "starting_structure": "a calculated one from the Alexandria database"}, "values": {"magnetic_order": "antiferromagnetic", "kind_of_order_is_decided_in_this_method": true, "net_moment_μB_per_formula_unit": 0.0, "site_moments_μB": {"Ni": [1.77, -1.77], "O": [0.35, -0.35, 0.08, -0.08]}, "with_spin_orbit": {"sizes_of_spin_moments_μB": {"Ni": 1.77, "O": {"from": 0.07, "to": 0.35}}}, "without_it_on_the_same_k_points": {"sizes_of_spin_moments_μB": {"Ni": 1.77, "O": {"from": 0.07, "to": 0.35}}}, "list_of_orders": [{"order": "parallel spins", "energy_meV_per_magnetic_atom": 0}, {"order": "spins opposed in none of the Ni–Ni pairs at 4.30 Å and 1/3 at 5.04 Å", "energy_meV_per_magnetic_atom": 30}, {"order": "spins opposed in half of the Ni–Ni pairs at 4.30 Å and 2/3 at 5.04 Å", "energy_meV_per_magnetic_atom": 38}, {"order": "the ground state's order (spins opposed in none of the Ni–Ni pairs at 4.30 Å and 2/3 at 5.04 Å)", "energy_meV_per_magnetic_atom": 57}, {"order": "spins opposed in all of the Ni–Ni pairs at 4.30 Å and 2/3 at 5.04 Å", "energy_meV_per_magnetic_atom": 91}]}, "ground_state": {"method": "r²SCAN+U", "program": "dft", "energy_above_hull_meV_per_atom": 171}, "notes_on_the_results": {"notes": ["By their coarse meshes of k-points, the list's energies can be several meV off.", "Spins are parallel out to 4.29 Å, and opposed in 2/3 of the Ni–Ni pairs at 5.06 Å and in 2/3 at 6.63 Å. The spins form alternating (100) layers, 4.4 Å apart.", "No state is clearly lower than this one, of those found from 13 collinear starts. The list's distances and energies, per Ni, are from rougher runs with fewer k-points, on the structure relaxed from parallel spins. With the two compared states relaxed and with the full k-points, this state lies 1.2 meV per Ni below parallel spins. The list leaves out further states, from +66 up.", "The starting structure's symmetry leaves electrons in a partly filled degenerate level, which this order's lower symmetry splits. Parallel spins weren't found with the same distortion, so the small difference between the two may hold more than a coupling of the spins.", "In its magnetic order, a distortion strains the crystal by up to 2.8% and shifts atoms by up to 0.08 Å, which is averaged out in the structure that is given. Before that averaging, Ni has 6 O (2 at 2.04, 2 at 2.05 and 2 at 2.18 Å).", "The electrons with a U may settle in several states, and this is the lowest that a search found in this cell.", "The ground state's band edges weren't searched for again with spin–orbit coupling, so its gap with that may be too wide."]}}